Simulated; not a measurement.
{"formula": "La3Au3Zn", "space_group": "C2/m", "property": "Bader charges", "method": {"name": "r²SCAN, with Bader's analysis of the density", "program": "our DFT code", "known_error": "In our tests on over 100 crystals, our DFT code's and VASP's mean charges of an element differed by 0.01 e in the median, and by about 0.3 e at most, in perchlorates, where our DFT code's match a calculation with all the electrons."}, "notes": ["Sites are numbered by element in the order of the structure's list, and are given only where an element's atoms differ by 0.05 e or more.", "A Bader charge is not an oxidation state: in a salt it's usually smaller, and in an alloy it also counts how the atoms share the space.", "Our own script averages the atoms' charges, and gives any maximum of the density on a bond between two like atoms of a non-metal or metalloid to those atoms.", "Electrons between the atoms, as in an electride, count as an atom's unless the density has a maximum there.", "The values leave out spin–orbit coupling."], "structure": {"cell": {"a": 11.295, "b": 4.341, "c": 15.68, "beta": 109.4}, "sites": [["La", "4i", 0.0414, 0, 0.3936], ["La", "4i", 0.0984, 0, 0.9208], ["La", "4i", 0.2424, 0, 0.2343], ["Au", "4i", 0.3645, 0, 0.4511], ["Au", "4i", 0.3767, 0, 0.9223], ["Au", "4i", 0.4724, 0, 0.7623], ["Zn", "4i", 0.2578, 0, 0.6059]], "relaxed_in": "r²SCAN", "starting_structure": "a calculated one from the Alexandria database"}, "values": {"mean_charges_e": {"La": 1.48, "Au": -1.43, "Zn": -0.14}, "charges_of_unlike_sites_e": {"La1": 1.51, "La2": 1.49, "La3": 1.45, "Au1": -1.25, "Au2": -1.49, "Au3": -1.57}, "mean_basin_volumes_Å3": {"La": 23.9, "Au": 30.6, "Zn": 17.8}}, "ground_state": {"method": "r²SCAN", "program": "our DFT code", "energy_above_hull_meV_per_atom": 40, "magnetic_order": "none"}, "run_times": {"this_property": ["Our DFT code, r²SCAN single point with Bader charges (14 atoms, 288 k-points): 27 s on 16 vCPUs (AMD EPYC)."]}}